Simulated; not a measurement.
{"formula": "C11H10O3", "space_group": "P2_1", "property": "doping limits", "method": {"name": "r²SCAN+rVV10 supercells of the charged native defects, at one k-point, corrected for their size, and set against HSE06's band edges", "program": "VASP 6.6.1, with our DFT code for the band edges and the permittivity, and pydefect 0.10.1 for the correction", "known_error": "Where two crystals' limits differed by 0.75 eV or more, the one with the lower value had reached the higher measured carrier density in 26 of 26 p-type pairs, mostly against three oxides, and 36 of 47 n-type ones, and in wide gaps the limits can be too hopeful by 0.7 eV or more."}, "notes": ["A limit is the Fermi level at which the first of these native defects costs nothing, and says nothing of whether a dopant dissolves or is shallow.", "The remaining notes are on the crystal's structure and ground state.", "In a crystal of molecules, the gap in r²SCAN+rVV10 was typically 35 to 45% narrower than by G₀W₀ in our tests."], "caution": "Some of these results are doubtful; see the notes after them.", "structure": {"cell": {"a": 7.107, "b": 6.103, "c": 10.294, "beta": 99.34}, "sites": [["C", "2a", 0.0067, 0.0001, 0.0682], ["C", "2a", 0.0017, 0.5, 0.7923], ["C", "2a", 0.058, 0.5159, 0.5076], ["C", "2a", 0.0956, 0.5032, 0.3801], ["C", "2a", 0.1714, 0.481, 0.75], ["C", "2a", 0.2097, 0.9963, 0.0342], ["C", "2a", 0.2024, 0.4715, 0.615], ["C", "2a", 0.2764, 0.4428, 0.3565], ["C", "2a", 0.3842, 0.4126, 0.5898], ["C", "2a", 0.3901, 0.9841, 0.8632], ["C", "2a", 0.4201, 0.3972, 0.4616], ["H", "2a", -0.0144, 0.5377, 0.297], ["H", "2a", 0.0834, 0.0607, 0.4752], ["H", "2a", 0.1325, 0.0081, 0.2744], ["H", "2a", 0.2981, 0.4667, 0.8247], ["H", "2a", 0.301, 0.4314, 0.2555], ["H", "2a", 0.3592, 0.9915, 0.7563], ["H", "2a", 0.4794, 0.1216, 0.9023], ["H", "2a", 0.4607, 0.8304, 0.8955], ["H", "2a", 0.4389, 0.8506, 0.5556], ["H", "2a", 0.4966, 0.3815, 0.6723], ["O", "2a", 0.1309, 0.4998, 0.0206], ["O", "2a", 0.2066, 0.9955, 0.9054], ["O", "2a", 0.3533, 0.9928, 0.116]], "relaxed_in": "r²SCAN+rVV10", "starting_structure": "a measured one from the Crystallography Open Database"}, "values": {"host_band_gap_eV": 2.65, "p_type_limit_above_valence_band_eV": null, "n_type_limit_below_conduction_band_eV": 0.61, "growth_for_these_limits": "the only one that competing phases leave"}, "ground_state": {"method": "r²SCAN+rVV10", "program": "our DFT code", "energy_above_hull_meV_per_atom": 234, "magnetic_order": "none"}, "notes_on_the_results": {"notes": ["The limits are from vacancies of C, H and O; interstitial C, H and O; the antisites C on H, C on O, H on C, H on O, O on C and O on H. Of the sites of C and H, only three each were calculated. Net charges are in brackets, with any spin. The elements' usual charges are no guide here, so each is taken with its electrons paired at growing charges of both signs, up to one that is too great for it, and beyond 4 only as far as its ions' full charges lead. Unpaired electrons are tried where one of those states has a level for them. A listed state needn't be the defect's stable one anywhere in the gap, and at a high charge may include carriers that the host traps beside it. A defect that rebuilds its bonds in a way that wasn't calculated may cost less, which would make a limit too hopeful. The supercell has 96 atoms, and its images lie 9.4 Å apart. There, at one mean-value k-point, away from Γ, VASP relaxed 251 defect structures with PBEsol, and then, with r²SCAN+rVV10, each defect's best at each charge that it held. A relaxation stops, often at its first step in the second functional, once it is predicted to gain under 4 meV more in the first or 8 meV in the second, and that gain is counted. One that runs out of steps may have up to 50 meV left. The size correction (after Kumagai and Oba) uses a static permittivity of 3.2 to 5.3 by axis.", "Aligned by the mean electrostatic potential, HSE06's valence-band top lies 0.27 eV below r²SCAN+rVV10's, and its conduction-band bottom 0.38 eV above r²SCAN+rVV10's, whose gap is 2.00 eV with the supercell's settings. The chemical potentials are bounded by the crystal's competing phases, calculated in our DFT code with r²SCAN+rVV10 at 0 K, and by H₂ and O₂ at 1000 K and 1 bar, with free energies from CODATA and the NIST-JANAF tables. Any lower form of its own formula is ignored. These energies put the crystal 234 meV per atom above its competing phases of other formulas, so it is taken as level with them, which narrows the chemical potentials' range or fixes them. No growth is in equilibrium with so unstable a crystal. Its own atoms' chemical potentials are on average 0.23 eV higher than those that are used, and one element's may be many times that, which could shift a limit either way.", "p-type limit: not settled, since the atoms didn't settle around one form of H on C (+), which might pin first. The structures that did settle put it at 0.85 eV or more, counted from the valence-band top into the gap. With the Fermi level at that value, H on O (+) costs nothing. This is with chemical potentials, counted from the elements at 0 K, of 0.00 eV for C, −0.32 eV for H and −2.56 eV for O, in equilibrium with elemental C, solid CH₄ from the Materials Project and solid H₂O from the Materials Project. By these energies the crystal can't form from H₂ and O₂ at 1000 K and 1 bar (−0.71 eV for H and −1.10 eV for O).", "In that growth, with the Fermi level at the valence-band top, the formation energies, in the order in which the donors would pin it, are −0.85 eV for H on O (+), −0.71 eV for interstitial H (+), −0.18 eV for the C vacancy (+, spin 1/2), 1.91 eV for O on C (2+), 2.24 eV for interstitial C (2+), 1.18 eV for interstitial C (+, spin 1/2), 1.31 eV for H on C (+), 1.34 eV for the H vacancy (+), 1.80 eV for O on C (+, spin 1/2), 2.11 eV for O on H (+) and 2.61 eV for C on H (+). Where a defect costs more at a greater charge, by these energies it never takes that charge with the Fermi level in the gap. For a lower form of the H vacancy (+), the O vacancy (2+), interstitial C (4+), C on O (2+), H on C (3+) and a lower form of O on C (2+) there is only a rough estimate from PBEsol, by which each would pin the Fermi level later. H on O (+) has 1 C at 1.09 Å, where O had 1 C at 1.23 Å, and lies 0.4 Å off the site.", "n-type limit: 0.61 eV, counted from the conduction-band bottom into the gap. With the Fermi level there, H on O (−) costs nothing. This is in the same growth.", "In that growth, with the Fermi level at the conduction-band bottom, the formation energies, in the order in which the acceptors would pin it, are −0.61 eV for H on O (−), 0.97 eV for interstitial H (−), 1.06 eV for O on H (−), 1.25 eV for H on C (−), 3.39 eV for interstitial O (2−), 2.14 eV for the H vacancy (−), 2.66 eV for interstitial O (−, spin 1/2), 6.05 eV for interstitial C (2−), 4.50 eV for interstitial C (−, spin 1/2) and 5.34 eV for C on H (−). Where a defect costs more at a greater charge, by these energies it never takes that charge with the Fermi level in the gap. For the C vacancy (2−), a lower form of the H vacancy (−), the O vacancy (2−), a lower form of interstitial C (2−), a lower form of C on H (−) and C on O (2−) there is only a rough estimate from PBEsol, by which each would pin the Fermi level later. H on O (−) has 1 C at 1.09 Å, where O had 1 C at 1.23 Å.", "HSE06 often falls short in a gap this wide. DD-RSH-CAM, a hybrid whose exact exchange follows the crystal's screening in r²SCAN, puts the band edges 3.9 eV apart, by our DFT code and without spin–orbit coupling. In oxides that is often 0.5 eV or more too wide. With its edges in place of HSE06's, the same defects would give an n-type limit of 1.29 eV. In our tests on four oxides and nitrides, published n-type limits lay within about 0.2 eV of DD-RSH-CAM's, and three p-type ones between the two hybrids'.", "The C vacancy (2+), the H vacancy (3+), the H vacancy (2+), the O vacancy (4+), interstitial H (3+), interstitial H (2+), interstitial O (2+), interstitial O (+), C on H (3+), C on H (2+), C on O (4+), C on O (3+), H on O (3+), H on O (2+), O on C (4+), O on C (3+), O on H (3+) and O on H (2+) are left out, since each doesn't hold that charge here, and takes electrons from the valence band or from distant atoms. The C vacancy (4−), the C vacancy (3−), the H vacancy (3−), the H vacancy (2−), the O vacancy (4−), the O vacancy (3−), interstitial C (4−), interstitial C (3−), interstitial H (3−), interstitial H (2−), interstitial O (4−), interstitial O (3−), C on H (3−), C on H (2−), C on O (4−), C on O (3−), H on C (3−), H on C (2−), H on O (3−), H on O (2−), O on C (2−), O on C (−), O on H (3−) and O on H (2−) are left out, since each doesn't hold that charge here, and gives electrons to the conduction band or to distant atoms. Whether a defect holds a charge was tested only in PBEsol or r²SCAN, so a state that is left out might be held with the Fermi level between r²SCAN's band edge and HSE06's. A hole or an electron in a wide orbital that is made of a band's own states is taken to move with that band's edge from r²SCAN to HSE06. The formation energies above include that change, which is 0.27 eV for the C vacancy (+, spin 1/2), 0.53 eV for interstitial C (2+), 0.27 eV for interstitial C (+, spin 1/2), 0.76 eV for the H vacancy (−), 0.76 eV for interstitial C (2−), 0.76 eV for interstitial H (−), 0.76 eV for C on H (−) and 0.76 eV for H on C (−).", "The remaining notes are on the crystal's structure and ground state.", "Its volume ends 9% smaller and its cell's b ends 7% shorter than in the measured structure from which it began. The calculation leaves out thermal and zero-point expansion."]}, "run_times": {"this_property": ["Our DFT code, r²SCAN single point, 2 runs (48 atoms): 10 s (24 k-points) and 17 s (90 k-points) on 16 vCPUs (Intel Xeon).", "Our DFT code, r²SCAN single point with band energies, 3 runs (48 atoms): from 15 s (48 k-points, bands at 4 k-points) to 19 s (24 k-points, bands at 76 k-points) on 16 vCPUs, summing to 52 s.", "Our DFT code, HSE06 single point with band energies (48 atoms, 24 k-points, bands at 2 k-points): 8.4 min on 16 vCPUs (Intel Xeon).", "Our DFT code, r²SCAN DFPT Γ-point phonons, permittivity and Born charges with their ground state (48 atoms, 36 k-points, further k-points of its own for the field's response): 3.9 min on 16 vCPUs (Intel Xeon).", "pydefect, finite-size charge corrections, 272 runs: 2 to 4 s each on 4 vCPUs, summing to 10 min.", "Our DFT code, r²SCAN DFPT permittivity and Born charges with their ground state (48 atoms, 36 k-points, further k-points of its own for the field's response): 32 s on 16 vCPUs (Intel Xeon).", "Our DFT code, RPA@r²SCAN dielectric matrix at one q-point with its ground state (48 atoms, 2 k-points, 1,838 empty bands, 150 eV screening cutoff): 91 s on 16 vCPUs (Intel Xeon).", "Our DFT code, DD-RSH-CAM single point (48 atoms, 24 k-points): 4.0 min on 16 vCPUs (Intel Xeon).", "Our DFT code, DD-RSH-CAM's screened stand-in single point with band energies (48 atoms, 24 k-points, bands at 2 k-points): 4.3 min on 16 vCPUs (Intel Xeon).", "Its runs, timed or not, include those on the perfect crystal, and any on an element, but not those behind its hull of competing phases."]}}